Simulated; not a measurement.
{"formula": "MnRhIrPt", "space_group": "Pmmm", "property": "electric field gradients and quadrupole couplings", "method": {"name": "r²SCAN", "program": "dft", "known_error": "These runs use the DFT code's usual PAW data, as the ground state did."}, "notes": ["The gradients are for atoms at rest. Vzz is the tensor's principal value of largest size. A coupling is the size of eQVzz/h, for the isotope's tabulated quadrupole moment Q (Stone, IAEA, INDC(NDS)-0833, 2021).", "Spin–orbit coupling is left out, which can move the gradients at and beside Ir and Pt. In our tests it moved some heavy elements' by next to nothing, and Bi's in Bi₂Se₃ by over half.", "We haven't compared a gradient at Pt with measurement, so the known error doesn't cover it.", "The gradients are those of the magnetic state, whose order, uneven filling of the orbitals or slight distortion can give a site a gradient or an asymmetry that the structure's symmetry forbids. Where it makes a site's atoms differ, the largest is given. An NQR line leaves out the hyperfine field of that order, which would split it.", "The remaining notes are on the crystal's structure and ground state.", "r²SCAN can give a metal moments that are too large, or that the real one lacks, and can choose the wrong order."], "caution": "Some of these results are doubtful; see the notes after them.", "structure": {"cell": {"a": 3.826, "b": 3.826, "c": 3.873}, "sites": [["Mn", "1a", 0, 0, 0], ["Rh", "1d", 0.5, 0, 0.5], ["Ir", "1f", 0.5, 0.5, 0], ["Pt", "1g", 0, 0.5, 0.5]], "relaxed_in": "r²SCAN", "starting_structure": "a calculated one from the Alexandria database"}, "values": {"sites": {"Mn": {"Vzz_1e21_V_per_m2": -0.8, "asymmetry": 0.12, "isotope": "55Mn", "quadrupole_coupling_size_MHz": 6.39, "highest_NQR_line_MHz": 1.91}, "Rh": {"Vzz_1e21_V_per_m2": 1.61, "asymmetry": 0.03}, "Ir": {"Vzz_1e21_V_per_m2": -5.47, "asymmetry": 0.85, "Vzz_axis": "along c", "isotope": "191Ir", "quadrupole_coupling_size_MHz": 108, "highest_NQR_line_MHz": 60.2}, "Pt": {"Vzz_1e21_V_per_m2": -5.43, "asymmetry": 0.32}}}, "ground_state": {"method": "r²SCAN", "program": "dft", "energy_above_hull_meV_per_atom": 78, "magnetic_order": "antiferromagnetic"}, "notes_on_the_results": {"notes": ["By Löwdin's projections in the DFT code, Ir's d orbitals hold 8.02 electrons, and dxy + dx²−y² − (dxz + dyz)/2 − dz² is +0.10, with z along the axis of Vzz. These counts move charge from anions to cations, so they compare only between sites with like neighbours, and to about 0.03 electron. A positive imbalance makes Vzz more positive, but uneven p orbitals, which aren't counted, often outweigh it.", "The gradient at Pt is what is left of large parts that cancel.", "The gradient at Ir is less sure than the known error says.", "At Mn, Rh and Pt, a coarser mesh of k-points may change the gradient by up to a quarter, or by 0.04 × 10²¹ V/m² where it is small.", "Where the asymmetry is near 1, Vzz's sign and axis say little."]}, "run_times": {"this_property": ["r²SCAN single point with electric field gradients (8 atoms, 3,564 k-points, spin-polarised): 46 s on 16 vCPUs (Intel Xeon).", "r²SCAN single point with electric field gradients on a coarser k-mesh as a check (8 atoms, 1,584 k-points, spin-polarised): 42 s on 16 vCPUs (Intel Xeon).", "r²SCAN single point (8 atoms, 800 k-points, spin-polarised): 36 s on 16 vCPUs (AMD EPYC).", "Together these used 33 vCPU-minutes."]}}